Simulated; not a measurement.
{"case": "Sn in place of Ge or Si at the interface of Si on Si₀.₇₅Ge₀.₂₅(001)", "method": "The results below are calculated by density functional theory, and not measured. Each follows the name of its functional. The learned potential PET-MAD relaxed 184 starting structures. From its lowest, r²SCAN in our DFT code (PAW, 500 eV, Gaussian smearing of 0.1 eV) relaxed 11 to 0.02 eV/Å on a shifted 3×3 k-mesh, and gave the listed sites' values on 5×5. The cell keeps the clean superlattice's size. HSE06, also in our DFT code, ran on the whole cell at r²SCAN's structures. Its value is its difference from r²SCAN on 3×3, added to r²SCAN's. Taking that on 2×2 instead moves the energies and shifts that are given by up to 0.01 eV. Band edges are the bulk crystal's in the same functional, placed in the cell by the potential at its atoms. For the lower density, only each region's lowest site, and any undistorted rival of a distorted one, were relaxed again by r²SCAN in a wider cell, with spin where they had it and values on 2×2. The meshes leave a change of under about 0.03 eV between the densities unresolved. A site has spin only where a moment is given. Nothing has spin–orbit coupling.", "check_against_measurements": "Eight partition energies, of B, P and As between Si or Ge and SiGe and of Be and Zn at junctions on GaAs and InP, were compared with values worked out from measured concentrations, after scaling to the measured alloy where that differed. r²SCAN had the preferred side right in all eight and missed them by 0.05 eV (root mean square), and HSE06 by 0.07 eV, against 0.12 eV for guessing no preference. Arsenic was tested only against Ge, and the values on Si are means over two ordered alloys, of which that with 25% Ge gave P no preference. No measurement tested the segregation energies to the interface itself, the shifts, the offsets, any interstitial, any other dopant or host, or any other sort of junction.", "numerical_checks": "In 13 cases at such junctions, r²SCAN single points in VASP came within 0.02 eV of our DFT code's for one segregation energy each and any shift, and a finer k-mesh moved those by up to 0.02 eV. A longer search found no lower site for that energy. In eight more, with Li, Na, Cu, Br, Tl, Pb, Sc and Cd, r²SCAN in VASP came within 0.03 eV.", "limits": "This is one ordered interface at 0 K, with one dopant atom in each cell. It has no steps, dislocations, vacancies, clusters or second phases, which can dominate a real sample, and nothing tests whether so much of the dopant would dissolve.", "interface": "Calculated figures here are r²SCAN's, unless another method is named. The cell is a coherent (001) superlattice of 27 Å of Si₀.₇₅Ge₀.₂₅ and 27 Å of Si, in the diamond structure, at r²SCAN's lattice constant of Si₀.₇₅Ge₀.₂₅ (a = 5.495 Å). The Si is stretched by 0.9% in the plane. The Si₀.₇₅Ge₀.₂₅ is an ordered stand-in for the random alloy, in which every atom has one Ge and three Si neighbours. Its planes come in pairs, alternately of pure Si and half Ge, and it ends at both faces in one plane of pure Si. The atoms and the period were relaxed in r²SCAN from the ideal lattice's sites. No intermixed or stepped interface was tried, and there are no dislocations.", "definitions": "The segregation energy is that of the cell with Sn on the lowest site found at the interface, less that with it on the lowest found in one side's interior, both in place of Ge or Si. It is negative where the dopant prefers the interface, which reaches from about 3.7 Å under the boundary to 2.7 Å over it. The boundary is the height at which Si₀.₇₅Ge₀.₂₅, below, meets Si. The energies in sites count from that lowest site at the interface. Every cell is neutral and has one dopant, so in an interior too the dopants form a sheet. Its carriers can pass to the other side, 1 to 2 nm away, so that reference isn't a bulk crystal's at a set Fermi level. The shift is the rise that the dopant gives to the bands of Si against those of Si₀.₇₅Ge₀.₂₅, from the electrostatic potential at each side's deep atoms, followed along its slope to the boundary. Only one of the cell's two interfaces is doped. An offset is the edge of Si less that of Si₀.₇₅Ge₀.₂₅. Sn was also tried as an interstitial, with DFT only where the potential put that near the lowest. Sites that replace different atoms are compared at the chemical potentials that the crystals Si₃Ge and Si set.", "warnings": ["The alloy is one ordered arrangement. In r²SCAN two such alloys on Si departed from a steady trend with Ge by about 0.1 eV in the conduction offset and 0.06 eV in donors' energies, so smaller values needn't have a random alloy's sign."], "dopant_density_in_1e14_per_cm2": 1.66, "segregation_energy_eV": {"from the interior of Si₀.₇₅Ge₀.₂₅": {"r2SCAN": -0.01, "HSE06": -0.01}, "from the interior of Si": {"r2SCAN": -0.02, "HSE06": -0.02}}, "band_offset_shift_eV": {"r2SCAN": 0.0, "HSE06": 0.0}, "lowest_site_at_the_interface": {"relaxed_in": "r2SCAN", "place": "the second atomic layer of Si", "sort": "in place of Si", "height_over_the_boundary_A": 2.0, "neighbours": "4 Si at 2.53 Å", "replaces_atom": 87}, "partition_energy_eV": {"inside Si less inside Si₀.₇₅Ge₀.₂₅": {"r2SCAN": 0.01, "HSE06": 0.01}}, "band_offsets_eV": {"r2SCAN": {"clean": {"valence": -0.06, "conduction": -0.06}, "doped": {"valence": -0.06, "conduction": -0.06}}, "HSE06": {"clean": {"valence": -0.09, "conduction": -0.06}, "doped": {"valence": -0.09, "conduction": -0.06}}}, "at_a_lower_density_in_r2SCAN": {"dopant_density_in_1e14_per_cm2": 0.41, "segregation_energy_eV": {"from the interior of Si₀.₇₅Ge₀.₂₅": -0.01, "from the interior of Si": -0.02}, "band_offset_shift_eV": 0.0, "neighbours_at_the_interface": "4 Si at 2.54 to 2.55 Å"}, "sites": [{"relaxed_in": "r2SCAN", "place": "the interior of Si₀.₇₅Ge₀.₂₅", "sort": "in place of Si", "height_over_the_boundary_A": -15.8, "neighbours": "3 Si at 2.53 Å and 1 Ge at 2.56 Å", "replaces_atom": 33, "counts_as_the_interface": false, "energy_eV": {"r2SCAN": 0.01, "HSE06": 0.01}}, {"relaxed_in": "r2SCAN", "place": "the interior of Si₀.₇₅Ge₀.₂₅", "sort": "in place of Ge", "height_over_the_boundary_A": -14.4, "neighbours": "3 Si at 2.53 Å and 1 Ge at 2.56 Å", "replaces_atom": 37, "counts_as_the_interface": false, "energy_eV": {"r2SCAN": 0.02}}, {"relaxed_in": "r2SCAN", "place": "the sixth atomic layer of Si₀.₇₅Ge₀.₂₅", "sort": "in place of Si", "height_over_the_boundary_A": -7.5, "neighbours": "3 Si at 2.53 Å and 1 Ge at 2.56 Å", "replaces_atom": 59, "counts_as_the_interface": false, "energy_eV": {"r2SCAN": 0.01}}, {"relaxed_in": "r2SCAN", "place": "the third atomic layer of Si₀.₇₅Ge₀.₂₅", "sort": "in place of Ge", "height_over_the_boundary_A": -3.4, "neighbours": "3 Si at 2.53 Å and 1 Ge at 2.56 Å", "replaces_atom": 69, "counts_as_the_interface": true, "energy_eV": {"r2SCAN": 0.01}, "band_offset_shift_eV": {"r2SCAN": 0.0}}, {"relaxed_in": "r2SCAN", "place": "the second atomic layer of Si₀.₇₅Ge₀.₂₅", "sort": "in place of Ge", "height_over_the_boundary_A": -2.0, "neighbours": "3 Si at 2.53 Å and 1 Ge at 2.56 Å", "replaces_atom": 73, "counts_as_the_interface": true, "energy_eV": {"r2SCAN": 0.01}, "band_offset_shift_eV": {"r2SCAN": 0.0}}, {"relaxed_in": "r2SCAN", "place": "the first atomic layer of Si₀.₇₅Ge₀.₂₅", "sort": "in place of Si", "height_over_the_boundary_A": -0.7, "neighbours": "3 Si at 2.52 to 2.53 Å and 1 Ge at 2.56 Å", "replaces_atom": 77, "counts_as_the_interface": true, "energy_eV": {"r2SCAN": 0.0, "HSE06": 0.01}, "band_offset_shift_eV": {"r2SCAN": 0.01, "HSE06": 0.01}}, {"relaxed_in": "r2SCAN", "place": "the second atomic layer of Si", "sort": "in place of Si", "height_over_the_boundary_A": 2.0, "neighbours": "4 Si at 2.53 Å", "replaces_atom": 87, "counts_as_the_interface": true, "energy_eV": {"r2SCAN": 0.0, "HSE06": 0.0}, "band_offset_shift_eV": {"r2SCAN": 0.0, "HSE06": 0.0}}, {"relaxed_in": "r2SCAN", "place": "the interior of Si", "sort": "in place of Si", "height_over_the_boundary_A": 12.8, "neighbours": "4 Si at 2.53 Å", "replaces_atom": 117, "counts_as_the_interface": false, "energy_eV": {"r2SCAN": 0.02, "HSE06": 0.02}}], "change_in_an_electrons_potential_energy": {"about": "In r²SCAN, with the dopant on that lowest site: the median over the other atoms in slices of 4 Å, against the deep atoms of Si₀.₇₅Ge₀.₂₅.", "height_over_the_boundary_A": [-25, -22, -19, -14, -10, -6, -2, 2, 6, 10, 14, 18, 22, 26], "eV": [0.0, 0.0, 0.0, 0.0, 0.0, 0.0, -0.02, 0.02, -0.02, 0.0, 0.0, 0.0, 0.0, 0.0]}, "structures": {"about": "Cartesian positions in Å, both relaxed in r²SCAN. The doped one has the lowest site at the interface, and began from PET-MAD's relaxed structure. Atoms count from 1.", "cell": [[7.7711, 0.0, 0.0], [0.0, 7.7711, 0.0], [0.0, 0.0, 54.504]], "boundary_z": 27.49, "clean": ["Si 3.889 1.916 0.688", "Si 0.004 5.802 0.689", "Si 3.889 5.855 0.688", "Si 0.003 1.969 0.688", "Ge -0.028 0.000 2.053", "Ge 3.858 3.886 2.053", "Si 3.914 0.000 2.068", "Si 0.029 3.886 2.067", "Ge 1.962 0.000 3.456", "Ge 5.848 3.885 3.457", "Si 5.813 0.000 3.469", "Si 1.928 3.885 3.469", "Si 1.944 1.959 4.836", "Si 5.830 5.844 4.836", "Si 1.944 5.811 4.836", "Si 5.830 1.926 4.836", "Si 3.887 1.922 6.182", "Si 0.001 5.807 6.182", "Si 3.887 5.848 6.182", "Si 0.001 1.963 6.182", "Ge -0.022 -0.001 7.554", "Ge 3.863 3.885 7.553", "Si 3.906 0.000 7.556", "Si 0.021 3.885 7.557", "Ge 1.964 0.000 8.957", "Ge 5.849 3.885 8.956", "Si 5.809 -0.001 8.958", "Si 1.924 3.885 8.958", "Si 1.942 1.961 10.330", "Si 5.828 5.847 10.330", "Si 1.942 5.809 10.330", "Si 5.828 1.923 10.330", "Si 3.885 1.923 11.676", "Si -0.001 5.808 11.676", "Si 3.885 5.848 11.676", "Si -0.001 1.962 11.676", "Ge -0.023 -0.001 13.049", "Ge 3.862 3.885 13.049", "Si 3.903 0.000 13.050", "Si 0.018 3.885 13.050", "Ge 1.962 0.001 14.452", "Ge 5.848 3.886 14.452", "Si 5.807 0.000 14.451", "Si 1.921 3.886 14.451", "Si 1.941 1.963 15.825", "Si 5.825 5.848 15.825", "Si 1.940 5.809 15.825", "Si 5.826 1.924 15.824", "Si 3.883 1.924 17.171", "Si -0.003 5.810 17.170", "Si 3.883 5.848 17.171", "Si -0.003 1.963 17.170", "Ge -0.023 0.000 18.544", "Ge 3.862 3.886 18.544", "Si 3.902 0.001 18.543", "Si 0.016 3.886 18.543", "Ge 1.963 0.001 19.948", "Ge 5.847 3.886 19.947", "Si 5.805 0.001 19.944", "Si 1.919 3.886 19.944", "Si 1.940 1.965 21.319", "Si 5.826 5.849 21.319", "Si 1.940 5.808 21.319", "Si 5.825 1.923 21.319", "Si 3.882 1.927 22.665", "Si -0.003 5.813 22.665", "Si 3.882 5.846 22.665", "Si -0.003 1.960 22.665", "Ge -0.020 0.001 24.044", "Ge 3.865 3.887 24.044", "Si 3.900 0.001 24.032", "Si 0.014 3.886 24.032", "Ge 1.969 0.000 25.447", "Ge 5.855 3.885 25.448", "Si 5.799 0.000 25.433", "Si 1.913 3.886 25.433", "Si 1.939 1.969 26.813", "Si 5.825 5.856 26.812", "Si 1.939 5.802 26.813", "Si 5.825 1.916 26.813", "Si 3.882 1.950 28.161", "Si -0.003 5.835 28.162", "Si 3.882 5.821 28.161", "Si -0.003 1.936 28.161", "Si 0.005 0.000 29.520", "Si 3.891 3.885 29.520", "Si 3.876 0.000 29.507", "Si -0.009 3.886 29.508", "Si 1.943 0.000 30.871", "Si 5.829 3.885 30.871", "Si 5.824 0.000 30.859", "Si 1.938 3.885 30.859", "Si 1.941 1.946 32.217", "Si 5.827 5.831 32.217", "Si 1.941 5.825 32.217", "Si 5.827 1.940 32.217", "Si 3.884 1.944 33.569", "Si -0.001 5.829 33.568", "Si 3.884 5.827 33.568", "Si -0.002 1.942 33.569", "Si 0.000 0.000 34.921", "Si 3.885 3.886 34.921", "Si 3.883 0.000 34.919", "Si -0.002 3.886 34.919", "Si 1.942 0.000 36.273", "Si 5.828 3.885 36.273", "Si 5.827 0.000 36.271", "Si 1.941 3.885 36.271", "Si 1.942 1.943 37.624", "Si 5.827 5.829 37.623", "Si 1.942 5.828 37.623", "Si 5.827 1.942 37.623", "Si 3.885 1.943 38.975", "Si -0.001 5.828 38.975", "Si 3.885 5.828 38.975", "Si -0.001 1.943 38.975", "Si 0.000 0.000 40.326", "Si 3.885 3.885 40.327", "Si 3.885 0.000 40.327", "Si -0.001 3.886 40.327", "Si 1.942 0.000 41.678", "Si 5.828 3.886 41.678", "Si 5.828 0.000 41.678", "Si 1.943 3.886 41.678", "Si 1.943 1.943 43.030", "Si 5.828 5.828 43.030", "Si 1.943 5.829 43.030", "Si 5.828 1.943 43.030", "Si 3.886 1.943 44.381", "Si 0.000 5.828 44.381", "Si 3.886 5.829 44.381", "Si 0.000 1.943 44.382", "Si 0.000 0.000 45.732", "Si 3.886 3.886 45.732", "Si 3.886 0.000 45.734", "Si 0.001 3.886 45.734", "Si 1.942 0.001 47.084", "Si 5.828 3.886 47.084", "Si 5.830 0.001 47.085", "Si 1.945 3.886 47.086", "Si 1.944 1.942 48.437", "Si 5.829 5.828 48.436", "Si 1.944 5.830 48.436", "Si 5.829 1.944 48.436", "Si 3.887 1.941 49.788", "Si 0.001 5.826 49.788", "Si 3.887 5.831 49.788", "Si 0.001 1.946 49.788", "Si -0.001 0.001 51.133", "Si 3.885 3.886 51.133", "Si 3.890 0.000 51.146", "Si 0.004 3.886 51.146", "Si 1.938 0.000 52.485", "Si 5.823 3.886 52.485", "Si 5.837 0.000 52.498", "Si 1.952 3.886 52.497", "Si 1.946 1.936 53.843", "Si 5.832 5.821 53.844", "Si 1.946 5.836 53.843", "Si 5.831 1.950 53.844"], "doped": ["Si 3.882 1.920 0.700", "Si -0.004 5.806 0.700", "Si 3.882 5.859 0.700", "Si -0.004 1.974 0.700", "Ge -0.034 0.004 2.062", "Ge 3.852 3.890 2.062", "Si 3.908 0.004 2.076", "Si 0.022 3.890 2.076", "Ge 1.955 0.004 3.462", "Ge 5.841 3.890 3.462", "Si 5.807 0.004 3.475", "Si 1.921 3.890 3.474", "Si 1.938 1.963 4.838", "Si 5.824 5.849 4.839", "Si 1.938 5.816 4.838", "Si 5.824 1.931 4.838", "Si 3.881 1.926 6.182", "Si -0.005 5.812 6.182", "Si 3.881 5.853 6.182", "Si -0.005 1.968 6.182", "Ge -0.027 0.004 7.550", "Ge 3.859 3.890 7.550", "Si 3.902 0.004 7.553", "Si 0.016 3.890 7.554", "Ge 1.959 0.004 8.951", "Ge 5.844 3.889 8.951", "Si 5.804 0.004 8.952", "Si 1.919 3.889 8.952", "Si 1.939 1.965 10.322", "Si 5.824 5.851 10.322", "Si 1.939 5.814 10.322", "Si 5.824 1.927 10.322", "Si 3.881 1.926 11.666", "Si -0.004 5.813 11.664", "Si 3.881 5.852 11.666", "Si -0.004 1.965 11.664", "Ge -0.025 0.004 13.035", "Ge 3.861 3.889 13.035", "Si 3.901 0.003 13.037", "Si 0.016 3.889 13.034", "Ge 1.960 0.003 14.436", "Ge 5.847 3.889 14.434", "Si 5.806 0.003 14.435", "Si 1.918 3.889 14.433", "Si 1.938 1.967 15.804", "Si 5.827 5.850 15.805", "Si 1.938 5.811 15.805", "Si 5.827 1.928 15.805", "Si 3.882 1.930 17.145", "Si -0.003 5.811 17.151", "Si 3.883 5.847 17.145", "Si -0.003 1.965 17.151", "Ge -0.023 0.003 18.521", "Ge 3.863 3.888 18.521", "Si 3.902 0.003 18.508", "Si 0.017 3.888 18.524", "Ge 1.970 0.002 19.913", "Ge 5.847 3.888 19.925", "Si 5.799 0.003 19.910", "Si 1.922 3.888 19.922", "Si 1.947 1.960 21.287", "Si 5.819 5.858 21.287", "Si 1.946 5.816 21.288", "Si 5.820 1.919 21.288", "Si 3.883 1.929 22.644", "Si -0.004 5.831 22.618", "Si 3.883 5.849 22.644", "Si -0.001 1.947 22.618", "Ge -0.022 0.003 24.023", "Ge 3.864 3.889 24.025", "Si 3.899 0.004 24.014", "Si 0.015 3.889 23.945", "Ge 1.967 0.006 25.432", "Ge 5.892 3.891 25.380", "Si 5.798 0.005 25.418", "Si 1.877 3.891 25.370", "Si 1.908 1.999 26.770", "Si 5.843 5.835 26.770", "Si 1.907 5.784 26.771", "Si 5.843 1.947 26.769", "Si 3.877 2.077 28.053", "Si -0.011 5.838 28.166", "Si 3.877 5.707 28.056", "Si -0.010 1.944 28.164", "Si -0.004 0.006 29.535", "Si 3.881 3.891 29.522", "Sn 3.865 0.007 29.511", "Si -0.018 3.891 29.516", "Si 1.816 0.006 30.994", "Si 5.824 3.892 30.885", "Si 5.931 0.006 30.978", "Si 1.925 3.891 30.874", "Si 1.906 1.975 32.277", "Si 5.839 5.814 32.276", "Si 1.907 5.807 32.275", "Si 5.839 1.969 32.276", "Si 3.873 1.950 33.600", "Si -0.012 5.803 33.649", "Si 3.873 5.832 33.601", "Si -0.013 1.980 33.651", "Si -0.012 0.005 34.963", "Si 3.876 3.890 34.958", "Si 3.871 0.005 34.953", "Si -0.012 3.892 35.020", "Si 1.933 0.005 36.312", "Si 5.804 3.891 36.334", "Si 5.813 0.005 36.311", "Si 1.947 3.890 36.333", "Si 1.938 1.943 37.671", "Si 5.811 5.839 37.671", "Si 1.938 5.838 37.671", "Si 5.812 1.943 37.671", "Si 3.875 1.942 39.026", "Si -0.011 5.834 39.014", "Si 3.875 5.839 39.026", "Si -0.011 1.946 39.014", "Si -0.009 0.004 40.366", "Si 3.876 3.890 40.367", "Si 3.876 0.005 40.378", "Si -0.010 3.890 40.363", "Si 1.931 0.004 41.720", "Si 5.820 3.890 41.715", "Si 5.822 0.004 41.720", "Si 1.932 3.890 41.715", "Si 1.933 1.948 43.066", "Si 5.822 5.832 43.066", "Si 1.933 5.832 43.066", "Si 5.822 1.948 43.066", "Si 3.878 1.947 44.414", "Si -0.008 5.831 44.416", "Si 3.878 5.833 44.414", "Si -0.008 1.949 44.416", "Si -0.007 0.005 45.763", "Si 3.878 3.890 45.763", "Si 3.879 0.005 45.763", "Si -0.006 3.890 45.767", "Si 1.935 0.005 47.111", "Si 5.820 3.890 47.112", "Si 5.822 0.005 47.113", "Si 1.938 3.890 47.114", "Si 1.937 1.946 48.462", "Si 5.822 5.832 48.462", "Si 1.937 5.834 48.462", "Si 5.822 1.948 48.461", "Si 3.880 1.945 49.811", "Si -0.006 5.830 49.810", "Si 3.880 5.836 49.811", "Si -0.006 1.950 49.810", "Si -0.008 0.005 51.153", "Si 3.878 3.890 51.153", "Si 3.883 0.005 51.166", "Si -0.002 3.890 51.165", "Si 1.930 0.005 52.502", "Si 5.816 3.890 52.502", "Si 5.830 0.005 52.515", "Si 1.945 3.890 52.514", "Si 1.939 1.940 53.858", "Si 5.824 5.826 53.858", "Si 1.939 5.840 53.857", "Si 5.824 1.955 53.857"]}, "run_times": ["r²SCAN relaxation in our DFT code, 12 runs (160 atoms): 93 to 117 s each on 16 vCPUs (AMD EPYC).", "search of the dopant's sites with the learned potential PET-MAD (160 atoms): 461 s on 16 vCPUs (AMD EPYC).", "r²SCAN single point in our DFT code, 21 runs (2 to 160 atoms): 8 to 219 s each on 16 vCPUs (AMD EPYC).", "HSE06 single point in our DFT code, 5 runs (160 atoms): 128 to 283 s each on 32 vCPUs (AMD EPYC).", "HSE06 single point in our DFT code, 5 runs (160 atoms): 118 to 129 s each on 16 vCPUs (AMD EPYC).", "r²SCAN relaxation in our DFT code, 4 runs (640 atoms): 274 to 976 s each on 60 vCPUs (AMD EPYC, Intel Xeon).", "r²SCAN single point in our DFT code, 4 runs (640 atoms): 230 to 538 s each on 32 vCPUs (AMD EPYC).", "r²SCAN band edges of a bulk crystal in our DFT code, 4 runs (2 to 8 atoms): 5 to 10 s each on 16 vCPUs (AMD EPYC).", "HSE06 band edges of a bulk crystal in our DFT code, 2 runs (2 to 8 atoms): 11 to 12 s each on 16 vCPUs (AMD EPYC)."]}